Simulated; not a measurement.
{"formula": "Mg3BiN", "space_group": "Pm-3m", "property": "point defect", "of": {"defect": "Tm on Mg's site"}, "method": {"name": "HSE06 supercell at one k-point, with the atoms held where r²SCAN left them after a search in PBEsol, and corrected for its size, with the 4f electrons of Tm held in the core, as many as Tm³⁺ has", "program": "VASP 6.6.1, with our DFT code for the band gap and the permittivities, and pydefect 0.10.1 for the correction", "known_error": "This sort of defect wasn't checked systematically, but donors' levels deeper than 0.1 eV were 0.3 eV from measured ones on average, and anion vacancies' 0.5 eV; any level at which the 4f shell of Tm gains or loses an electron is missing, and so is any charge that needs one."}, "notes": ["Charges from +1 to −1 were calculated, in a supercell of 50 atoms whose images lie 9.8 Å apart. There, at one mean-value k-point, away from Γ, VASP relaxed nine defect structures with PBEsol, and then, with r²SCAN, the best at each charge that the defect held. A relaxation stops, often at its first step in the second functional, once it is predicted to gain under 4 meV more in the first or 8 meV in the second, and that gain is counted. One that runs out of steps may have up to 50 meV left. The size correction (after Kumagai and Oba) uses a static permittivity of 27.", "Only the nearest neighbours are listed, so longer bonds may be left out.", "A shallow level's depth isn't the hybrid's own, since the model takes its mass and permittivity from the study in r²SCAN.", "The remaining notes are on the crystal's structure and ground state.", "Without spin–orbit coupling, the gap in r²SCAN of a compound of Pb, Bi or Po can be far wider than the real one, as it is in PbTe and Bi₂Te₃.", "With spin–orbit coupling a gap in r²SCAN is usually too narrow, so it needn't be nearer the real one than the gap without."], "caution": "Some of these results are doubtful; see the notes after them.", "values": {"host_band_gap_eV": 1.26, "stable_charges": [1, 0], "transition_levels": [{"charges": "+1/0", "above_valence_band_eV": 1.26, "below_conduction_band_eV": 0.0, "kind": "shallow donor"}]}, "structure": {"cell": {"a": 4.396}, "sites": [["Mg", "3c", 0, 0.5, 0.5], ["Bi", "1a", 0, 0, 0], ["N", "1b", 0.5, 0.5, 0.5]], "relaxed_in": "r²SCAN", "starting_structure": "a calculated one from the Open Quantum Materials Database"}, "ground_state": {"method": "r²SCAN", "program": "our DFT code", "energy_above_hull_meV_per_atom": 0, "magnetic_order": "none"}, "notes_on_the_results": {"notes": ["VASP then ran HSE06 on two of the defect's structures and on the perfect cell, with the atoms held. Those are the states that were stable in r²SCAN or might become so, and the hybrid hasn't tested any other charge. The valence-band top is the perfect cell's highest level, moved by r²SCAN's step from its k-point to the true top, and the gap of 1.3 eV is HSE06's by our DFT code. These values leave out spin–orbit coupling, which narrows the ground state's gap by 0.41 eV.", "As the Fermi level rises through the gap, the defect's charge goes from +1 to 0. (+1/0) is shallow: no deeper state of its electron was found, and a hydrogen-like model with a calculated band mass of 0.23 free-electron masses binds it by under 0.01 eV. No negative state was found to be stable in the gap.", "Counting from the valence-band top, the study from r²SCAN's energies, in the same gap, has (+1/0) shallow, under 0.01 eV from the conduction-band bottom by a hydrogen-like model.", "At a charge of +1, it has 2 N at 2.28 Å and 4 Bi at 3.13 Å, where Mg had 2 N at 2.20 Å and 4 Bi at 3.11 Å.", "The 4f electrons of Tm are held in the core, so any band edge, level or trapping that they would bring is left out. At a charge of −1 the extra electrons spread widely from each of the search's usual starting structures that settled in PBEsol, whose conduction band lies too low. So three distorted starting structures were relaxed again at a k-point where that band lies 0.35 eV higher. None gave a settled structure with those electrons localised in the gap. A DX centre isn't ruled out."]}, "run_times": {"this_property": ["Our DFT code, r²SCAN single point (5 atoms, 108 k-points): 5 s on 4 vCPUs (AMD EPYC).", "Our DFT code, HSE06 single point with band energies (5 atoms, 256 k-points, bands at 3 k-points): 24 s on 16 vCPUs (Intel Xeon).", "Our DFT code, r²SCAN single point with band energies (5 atoms, 256 k-points, bands at 4 k-points): 8 s on 4 vCPUs (Intel Xeon).", "Our DFT code, r²SCAN DFPT Γ-point phonons, permittivity and Born charges with their ground state (5 atoms, 256 k-points, 2,048-point k-mesh for the density and further k-points of its own for the field's response): 2.0 min on 4 vCPUs (Intel Xeon).", "pydefect, finite-size charge corrections, 10 runs: 1 to 2 s each on 4 vCPUs, summing to 19 s.", "Its runs, timed or not, include those on the perfect crystal, and the semilocal search for the defect's structures."]}}